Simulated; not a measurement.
{"title": "Ga(CH₃)₃(g) → Ga(CH₃)₂* + CH₃*, at two bonded surface atoms (bare Al and bare As) on AlAs(110)", "sort": "dissociative adsorption", "process": "epitaxy on AlAs from the vapour, or its doping, pretreatment or contamination", "equation": "Ga(CH₃)₃(g) → Ga(CH₃)₂* + CH₃*", "surface": "AlAs(110): unreconstructed, and the face of cleavage rather than the usual one of growth. It is clean. The site is two bonded surface atoms (Al and As), which are bare. In the equation, * marks a group on the surface.", "molecules": ["trimethylgallium"], "series": [{"series": "dissociative adsorption, as the crystal changes (reaction: Ga(CH₃)₃(g) → Ga(CH₃)₂* + CH₃*; face: (110); cover of the other sites: none; site: two bonded surface atoms)", "what_changes": "the crystal", "here": "AlAs, at two bonded surface atoms (bare Al and bare As)"}, {"series": "dissociative adsorption, as the reaction changes (crystal: AlAs; face: (110); cover of the other sites: none; at two bonded surface atoms (bare Al and bare As))", "what_changes": "the reaction", "here": "Ga(CH₃)₃(g) → Ga(CH₃)₂* + CH₃*"}, {"series": "dissociative adsorption, as the face changes (reaction: Ga(CH₃)₃(g) → Ga(CH₃)₂* + CH₃*; crystal: AlAs; cover of the other sites: none)", "what_changes": "the face", "here": "(110), at two bonded surface atoms (bare Al and bare As)"}], "method": {"slab": "The slab has 5 atomic layers, and was built at the bulk's r²SCAN+rVV10 lattice constants. Its lowest layer is held, as is the underside's ending of H. The top's reconstruction and cover were chosen, and weren't tested against others. For this record DFT relaxed all but the 24 held atoms of the slab's 72 (Al₃₀As₃₀H₁₂), in a periodic cell of 12.02 by 11.33 Å at 90° (1.36 nm²) that is 27.5 Å high.", "dft": "Plane-wave PAW DFT in our DFT code, with a cutoff of 510 eV (around which the plane waves fade out), a 2×2 mesh of k-points shifted from Γ by 0.5 and 0.5 of a step, Gaussian smearing of 0.02 eV and a dipole correction. Each gas is one molecule in a box, at the same cutoff. Structures were converged on r²SCAN+rVV10's own forces, to 0.03 eV/Å unless a doubt says otherwise, by our optimiser, in which a learned potential only chooses the next point. Each energy is then a single point with a search for lower electronic states, magnetic ones included. The values in HSE06-D3(BJ), rev-vdW-DF2, RPBE and ωB97M-V are such single points on r²SCAN+rVV10's structures, and not those methods' own minima or saddles. RPBE has no dispersion term, so can put a state that dispersion binds, as it does a large adsorbed molecule, far too high.", "search": "Paths were searched with the potential PET-MAD (PET-MAD-S 1.6, learned from r²SCAN without spin), with D3(BJ) added. From 2 choices of reacting atoms it relaxed 80 poses with the bonds half made, tried to climb from 16 of them to saddles, and drove the bonds from 10 other starts, and found 5 paths, repeats included. The choices were of these sorts: Ga(CH₃)₂ goes to the Al atom and CH₃ to the As atom; Ga(CH₃)₂ goes to the As atom and CH₃ to the Al atom. One of the lowest paths was then tried in DFT. A lower path, or another reaction altogether, may exist. Any barrier between the gas and the path's start wasn't searched for in DFT.", "zero_point_terms": "They are harmonic, from the vibrations of 19 atoms at and around the reacting bonds, with all the others held. Each is for r²SCAN+rVV10's own states, and needn't suit a method whose value is between others."}, "known_errors": ["This sort of step missed our check against measurements. Against 3 measured activation energies of hydrides' and HCl's sticking on Si(001) and Ge(001), with zero-point terms added and the lowest of our mechanisms for each, r²SCAN+rVV10 was off by 0.33 eV on average (98% of their mean size), and too low in each. On the same structures the error was 0.26 eV (77%) in HSE06-D3(BJ), 0.21 eV (62%) in rev-vdW-DF2, 0.19 eV (57%) in RPBE. An apparent activation energy of sticking is only a rough measure of the saddle's energy from the gas.", "In 94 random steps of this kind, a second search with two to four times the tries found a path more than 0.1 eV lower, or one with no barrier, in 6, where barriers averaged 1.0 eV. Six slower ones hadn't ended, and neither search can find a mechanism that wasn't among its routes.", "On our structures, mostly of non-metals, VASP's single points repeated 133 of r²SCAN+rVV10's barriers to 0.008 eV on average (1% of their mean size), and 159 reaction energies to 0.012 eV (1%). A finer k-mesh moved such values by under 0.01 eV on average (under 1%), and by 0.17 eV at most.", "Energies are electronic ones, extrapolated to no smearing, with no zero-point, thermal or entropy terms and no spin–orbit coupling. They hold for this slab and coverage, and the slab's size wasn't varied for this case."], "doubts": ["Some of these results are doubtful; see the notes after them."], "reacting_bonds": {"site_and_mechanism": "Ga(CH₃)₂ goes to the As atom and CH₃ to the Al atom", "bonds_to_form": ["Ga73–As4", "C74–Al8"], "bonds_to_break": ["Ga73–C74"]}, "outcome": "No barrier was found along this path. DFT followed it downhill to the reacted state. It starts 0.35 eV below the reactants apart, with the gas's nearest atom 3.2 Å from one of the surface's.", "values": [{"quantity": "barrier from the path's start to its end", "definition": "No saddle was found, in r²SCAN+rVV10. The other methods didn't test that.", "eV": {"r²SCAN+rVV10": 0.0}}, {"quantity": "reaction energy", "definition": "The energy of the path's end less that of the reactants apart. It's negative where the step releases energy. The product is the minimum in which this path ends, and may not be the lowest.", "eV": {"r²SCAN+rVV10": -1.66, "HSE06-D3(BJ)": -1.9, "rev-vdW-DF2": -1.47, "RPBE": -0.42, "ωB97M-V": -1.76}, "agreement": "The slab's 4 methods with dispersion agree on the sign, and span 0.43 eV, or 26% of r²SCAN+rVV10's value. RPBE, without dispersion, has the same sign as r²SCAN+rVV10.", "zero_point_term_to_add_eV": {"r²SCAN+rVV10": 0.04}}], "states": {"about": "All of these are r²SCAN+rVV10's, unless a key names another method. An atom's number is its place in the cell, and a bonded neighbour is any atom within about 1.3 times the sum of the covalent radii, which at a saddle can be a mere contact. Energies count from the surface before the step, with any arriving gas far away. A slab's gap and edges are those of the whole thin slab at its k-points, surface states and underside included, so they aren't the material's own. Those points omit Γ, so they can overstate even the slab's gap, and serve only to compare states. Where a molecule has no bound empty level, its LUMO is a state of its box. The dipole is the whole cell's, and is positive where its positive end is on top.", "in_order": [{"state": "the surface before the step", "is": "a minimum", "bonded_neighbours_Å": {"As4": "Al7 2.41, Al8 2.41, Al16 2.46", "Al8": "As5 2.41, As20 2.41, As4 2.41"}, "bader_charges_e": {"As4": -1.93, "Al8": 1.97}, "gap_eV": {"r²SCAN+rVV10": 1.86, "HSE06-D3(BJ)": 2.21}, "band_edges_from_the_vacuum_eV": {"r²SCAN+rVV10": {"highest_filled": -5.81, "lowest_empty": -3.95}, "HSE06-D3(BJ)": {"highest_filled": -6.01, "lowest_empty": -3.8}}, "dipole_e_Å": 0.06}, {"state": "the arriving gas", "is": "a molecule of GaC₃H₉", "lengths_Å": {"Ga73–C74": 1.96}, "bonded_neighbours_Å": {"Ga73": "C78 1.96, C74 1.96, C82 1.96", "C74": "H76 1.09, H77 1.09, H75 1.09, Ga73 1.96"}, "bader_charges_e": {"Ga73": 1.31, "C74": -0.41}, "homo_lumo_gap_eV": {"r²SCAN+rVV10": 5.45, "HSE06-D3(BJ)": 6.18}}, {"state": "the path's start", "is": "no minimum, but the point from which DFT's free relaxation began, as the potential's search placed it", "energy_eV": -0.35, "lengths_Å": {"Ga73–As4": 4.05, "C74–Al8": 3.61, "Ga73–C74": 1.97}}, {"state": "the path's end", "is": "a minimum", "energy_eV": -1.66, "lengths_Å": {"Ga73–As4": 2.42, "C74–Al8": 1.96, "Ga73–C74": 4.82}, "bonded_neighbours_Å": {"As4": "Ga73 2.42, Al7 2.43, Al16 2.47, Al8 2.56", "Al8": "C74 1.96, As5 2.46, As20 2.49, As4 2.56", "Ga73": "C78 1.96, C82 1.96, As4 2.42", "C74": "H77 1.09, H76 1.09, H75 1.09, Al8 1.96"}, "bader_charges_e": {"As4": -1.76, "Al8": 2.19, "Ga73": 1.15, "C74": -0.74, "sum over the atoms from the gas": -0.43}, "gap_eV": {"r²SCAN+rVV10": 1.92, "HSE06-D3(BJ)": 2.28}, "dipole_e_Å": 0.36}]}, "structures": {"about": "Positions in Å of the reacting groups and the atoms that hold them, with the vacuum along +z. The slab is periodic in its plane, so two bonded atoms may be printed a cell apart. The minima and saddles are r²SCAN+rVV10's.", "the path's start": "As4 2.03 4.04 15.55; As5 6.03 4.01 15.53; Al7 0.02 5.20 14.88; Al8 4.04 5.22 14.90; Al16 2.03 2.80 13.41; As20 4.02 7.04 13.31; Ga73 3.30 5.66 19.04; C74 4.53 6.86 18.08; H75 4.80 7.65 18.80; H76 5.46 6.38 17.77; H77 4.08 7.37 17.23; C78 4.04 4.16 20.07; H79 4.32 4.53 21.05; H80 3.32 3.36 20.23; H81 4.94 3.74 19.61; C82 1.41 6.15 19.20; H83 1.14 6.98 18.54; H84 0.75 5.30 19.01; H85 1.22 6.48 20.23", "the path's end": "As4 2.03 4.15 15.27; As5 6.02 3.98 15.52; Al7 -0.12 5.18 14.84; Al8 4.15 5.57 15.42; Al16 2.02 2.75 13.24; As20 4.01 6.97 13.36; Ga73 1.92 2.22 16.73; C74 3.97 6.57 17.09; H75 3.93 5.88 17.94; H76 4.81 7.25 17.25; H77 3.06 7.18 17.11; C78 3.64 1.56 17.39; H79 3.95 2.21 18.22; H80 3.56 0.54 17.77; H81 4.44 1.64 16.65; C82 0.20 1.51 17.33; H83 -0.18 2.17 18.12; H84 -0.58 1.53 16.55; H85 0.31 0.51 17.74"}, "notes_on_the_results": {"doubts": ["Off the path, the search met a minimum at -1.43 eV in r²SCAN+rVV10, in which bonds have already changed (Al2–C78 formed, and Ga73–C78 parted). So there may be an easier way, and no value counts from it."]}, "run_times": ["relaxations with the learned potential PET-MAD and D3(BJ) (72 atoms): 16 s on 8 vCPUs (AMD EPYC).", "search for the step's paths with the learned potential PET-MAD and D3(BJ) (85 atoms): 2,183 s on 16 vCPUs (AMD EPYC).", "r²SCAN+rVV10 relaxation in our DFT code, with the learned potential PET-MAD choosing the steps, 3 runs (72 to 85 atoms): 48 to 174 s each on 16 vCPUs (AMD EPYC, Intel Xeon 6975P-C, Intel Xeon Platinum 8488C).", "r²SCAN+rVV10 single point in our DFT code, with a search for lower electronic states, 5 runs (72 to 85 atoms): 77 to 232 s each on 16 vCPUs (AMD EPYC, AMD EPYC 9755, Intel Xeon).", "r²SCAN+rVV10 relaxation of a molecule in our DFT code, with the learned potential PET-MAD choosing the steps (13 atoms): 19 s on 8 vCPUs (AMD EPYC).", "r²SCAN+rVV10 single point of a molecule in our DFT code, with a search for lower electronic states (13 atoms): 30 s on 8 vCPUs (AMD EPYC).", "r²SCAN+rVV10 search for saddles and their ends in our DFT code, with the learned potential PET-MAD choosing the steps (85 atoms): 701 s on 16 vCPUs (Intel Xeon).", "rev-vdW-DF2 single point of a molecule in our DFT code, with a search for lower electronic states (13 atoms): 15 s on 8 vCPUs (AMD EPYC).", "RPBE single point of a molecule in our DFT code, with a search for lower electronic states (13 atoms): 14 s on 8 vCPUs (AMD EPYC).", "HSE06-D3(BJ) single point of a molecule in our DFT code, with a search for lower electronic states (13 atoms): 25 s on 8 vCPUs (AMD EPYC).", "ωB97M-V single point of a molecule in our DFT code, with a search for lower electronic states (13 atoms): 55 s on 8 vCPUs (AMD EPYC).", "rev-vdW-DF2 single point in our DFT code, with a search for lower electronic states (72 atoms): 54 s on 16 vCPUs (AMD EPYC).", "RPBE single point in our DFT code, with a search for lower electronic states (72 atoms): 41 s on 16 vCPUs (AMD EPYC).", "HSE06-D3(BJ) single point in our DFT code, with a search for lower electronic states (72 atoms): 22 s on one H200.", "ωB97M-V single point in our DFT code, with a search for lower electronic states (72 atoms): 50 s on one H200.", "rev-vdW-DF2 single points on 2 structures in our DFT code, with a search for lower electronic states (85 atoms): 321 s on 16 vCPUs (Intel Xeon).", "RPBE single points on 2 structures in our DFT code, with a search for lower electronic states (85 atoms): 171 s on 16 vCPUs (Intel Xeon 6975P-C).", "HSE06-D3(BJ) single points on 2 structures in our DFT code, with a search for lower electronic states (85 atoms): 1,630 s on 16 vCPUs (Intel Xeon 6975P-C).", "ωB97M-V single points on 2 structures in our DFT code, with a search for lower electronic states (85 atoms): 10,471 s on 16 vCPUs (AMD EPYC 9755).", "r²SCAN+rVV10 force constants by finite differences in our DFT code, 3 runs (72 to 85 atoms): 349 to 2,340 s each on 16 vCPUs (AMD EPYC, Intel Xeon).", "r²SCAN+rVV10 force constants by finite differences in our DFT code (13 atoms): 217 s on 8 vCPUs (AMD EPYC)."]}